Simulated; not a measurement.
{"formula": "Fe2CrSe4", "space_group": "Cm", "property": "effective masses", "method": {"name": "r²SCAN without spin–orbit coupling or phonons, as the bare bands' conductivity masses, averaged over each edge's carriers at 300 K", "program": "The DFT code and BoltzTraP2 26.3.1"}, "notes": ["A carrier's mass is the harmonic mean over directions.", "The distance to the next band is the least at one k-point, among the states within 0.1 eV of the edge.", "The moments are held in their order, which a real crystal may have lost at 300 K. Another order, even of nearly the same energy, can halve or double a heavy mass.", "The remaining notes are on the crystal's structure and ground state.", "r²SCAN's large moments can open a gap in a chalcogenide or pnictide of Fe, Co or Ni that is really a metal, as FeSe is, though a real gap may also be over twice as wide.", "r²SCAN can choose the wrong magnetic order, or give one to a crystal that really has none."], "caution": "Some of these results are doubtful; see the notes after them.", "structure": {"cell": {"a": 13.187, "b": 3.662, "c": 6.468, "beta": 119.66}, "sites": [["Fe", "2a", 0, 0, 0], ["Fe", "2a", 0.2338, 0, 0.2883], ["Cr", "2a", 0.5001, 0, 0.5685], ["Se", "2a", 0.1309, 0, 0.831], ["Se", "2a", 0.3668, 0, 0.7393], ["Se", "2a", 0.6061, 0, 0.3257], ["Se", "2a", 0.8739, 0, 0.2659]], "relaxed_in": "r²SCAN", "starting_structure": "a calculated one from the Materials Project"}, "values": {"electron_mass_mₑ": 3.3, "electron_masses_by_direction_mₑ": {"along b": 2.3, "at 6° from a": 3.4, "at 6° from the normal to the ab plane": 5.3}, "electron_density_of_states_mass_mₑ": 5.7, "effective_density_of_conduction_states_at_300_K_per_cm3": 3.4e+20, "distance_to_the_next_conduction_band_of_its_spin_eV": 0.09, "hole_mass_mₑ": 1.1, "hole_masses_by_direction_mₑ": {"along b": 0.77, "at 8° from the normal to the bc plane": 1.0, "at 8° from c": 2.0}, "hole_density_of_states_mass_mₑ": 1.7, "effective_density_of_valence_states_at_300_K_per_cm3": 5.3e+19, "distance_to_the_next_valence_band_of_its_spin_eV": 0.06}, "ground_state": {"method": "r²SCAN", "program": "dft", "energy_above_hull_meV_per_atom": 71, "magnetic_order": "antiferromagnetic"}, "notes_on_the_results": {"notes": ["The gap of these bands, 0.29 eV, is well under HSE06's, 0.78, but HSE06 can overstate the gaps of such compounds, so either may be the nearer.", "The real crystal may be a metal, without these band edges.", "The magnetic cell is twice as large as the crystal's primitive cell. That folds the bands, so the next band can be the same one, brought from another wavevector.", "The remaining notes are on the crystal's structure and ground state.", "Only estimates put some other structures of this formula higher, so one may still be lower. They rest partly on a stored DFT result in the DFT code's r²SCAN, and partly on a structure that a learned potential relaxed, and DFT didn't."], "on_the_method": {"known_error": "We have no test on magnets or on bands as narrow as its electrons', whose masses depend strongly on the functional, and whose real carriers often hop as small polarons."}}, "run_times": {"this_property": ["r²SCAN single point with band energies, 7 runs (14 atoms, 384 k-points, spin-polarised): from 80 s (bands at 132 k-points) to 2.2 min (bands at 2 k-points) on 16 vCPUs, summing to 13 min.", "BoltzTraP2, band interpolation and Boltzmann transport (14 atoms, 16 bands, 703 irreducible k-points): 34 s on 4 vCPUs (AMD EPYC).", "Together these used 3.6 vCPU-hours."]}}